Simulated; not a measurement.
{"formula": "Hf2CoIrSb2", "space_group": "Pm", "property": "Bader charges", "method": {"name": "r²SCAN, with Bader's analysis of the density", "program": "our DFT code", "known_error": "In our tests on over 100 crystals, our DFT code's and VASP's mean charges of an element differed by 0.01 e in the median, and by about 0.3 e at most, in perchlorates, where our DFT code's match a calculation with all the electrons."}, "notes": ["Sites are numbered by element in the order of the structure's list, and are given only where an element's atoms differ by 0.05 e or more.", "A Bader charge is not an oxidation state: in a salt it's usually smaller, and in an alloy it also counts how the atoms share the space.", "Our own script averages the atoms' charges, and gives any maximum of the density on a bond between two like atoms of a non-metal or metalloid to those atoms.", "The values leave out spin–orbit coupling.", "The remaining notes are on the crystal's structure and ground state.", "r²SCAN puts the magnetic metals Cr, Fe and Co too low in energy beside many of their compounds, so one that has been made can seem unstable, most of all where that element is among its competing phases.", "With spin–orbit coupling a gap in r²SCAN is usually too narrow, so it needn't be nearer the real one than the gap without."], "caution": "The crystal's structure or ground state is in some doubt; see the notes after the results.", "structure": {"cell": {"a": 7.57, "b": 4.362, "c": 14.467, "beta": 99.87}, "sites": [["Hf", "1a", 0, 0, 0], ["Hf", "1a", 0.2432, 0, 0.751], ["Hf", "1a", 0.4921, 0, 0.5025], ["Hf", "1a", 0.7464, 0, 0.2433], ["Hf", "1b", 0.0041, 0.5, 0.5034], ["Hf", "1b", 0.2451, 0.5, 0.2434], ["Hf", "1b", 0.5001, 0.5, 0.0033], ["Hf", "1b", 0.7569, 0.5, 0.755], ["Co", "1a", 0.1851, 0, 0.565], ["Co", "1a", 0.6869, 0, 0.061], ["Co", "1a", 0.9389, 0, 0.8158], ["Co", "1b", 0.1853, 0.5, 0.0604], ["Ir", "1a", 0.4335, 0, 0.31], ["Ir", "1b", 0.4369, 0.5, 0.8148], ["Ir", "1b", 0.6867, 0.5, 0.5655], ["Ir", "1b", 0.9354, 0.5, 0.3107], ["Sb", "1a", 0.1236, 0, 0.3802], ["Sb", "1a", 0.3707, 0, 0.1182], ["Sb", "1a", 0.6342, 0, 0.8793], ["Sb", "1a", 0.8827, 0, 0.6305], ["Sb", "1b", 0.1183, 0.5, 0.8784], ["Sb", "1b", 0.3649, 0.5, 0.6249], ["Sb", "1b", 0.6232, 0.5, 0.3754], ["Sb", "1b", 0.8724, 0.5, 0.1182]], "relaxed_in": "r²SCAN", "starting_structure": "a calculated one from the Open Quantum Materials Database"}, "values": {"mean_charges_e": {"Hf": 1.66, "Co": -0.98, "Ir": -1.77, "Sb": -0.29}, "charges_of_unlike_sites_e": {"Hf1": 1.56, "Hf2": 1.66, "Hf3": 1.71, "Hf4": 1.71, "Hf5": 1.66, "Hf6": 1.71, "Hf7": 1.61, "Hf8": 1.66, "Sb1": -0.13, "Sb2": -0.48, "Sb3": -0.27, "Sb4": -0.29, "Sb5": -0.44, "Sb6": -0.3, "Sb7": 0.06, "Sb8": -0.47}, "mean_basin_volumes_Å3": {"Hf": 14.4, "Co": 16.1, "Ir": 24.2, "Sb": 24.2}}, "ground_state": {"method": "r²SCAN", "program": "our DFT code", "energy_above_hull_meV_per_atom": 19, "magnetic_order": "none"}, "notes_on_the_results": {"notes": ["The remaining notes are on the crystal's structure and ground state.", "The ground state's band edges weren't searched for again with spin–orbit coupling, so its gap with that may be too wide.", "Without spin–orbit coupling, a narrow gap in r²SCAN of a compound of Sb, Te, Hg or Tl can be too wide as well as too narrow."]}, "run_times": {"this_property": ["Our DFT code, r²SCAN single point with Bader charges (24 atoms, 80 k-points): 58 s on 16 vCPUs (AMD EPYC)."]}}